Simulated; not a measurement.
{"formula": "ThOS", "space_group": "P4/nmm", "property": "the gap and the moments in a hybrid functional", "method": {"name": "a hybrid functional, starting from the crystal as relaxed in r²SCAN", "program": "dft", "settings": {"hybrid": "PBE0"}, "run_in": "PBE0", "as_run": ["The DFT code calculated the crystal as relaxed in r²SCAN, with no atom moved, in PBE0, which has 25% exact exchange at every range, with the rest of exchange and correlation from PBE."], "in_general": "Bands and any moments are made self-consistent in the hybrid from the ground state's magnetic order, with atoms held and without spin–orbit coupling. The less a crystal screens, the more exact exchange it needs. In our tests against 125 nonmagnetic solids' measured gaps, HSE06 was mostly nearer where PBE0 gave under 5 eV, which averaged 0.5 too wide. PBE0 was nearer above. Beyond 6.5 eV both fell short. The DFT code gives the levels and the moments, and our own scripts find the band edges among them."}, "notes": ["The DFT code calculated the crystal as relaxed in r²SCAN, with no atom moved, in PBE0, which has 25% exact exchange at every range, with the rest of exchange and correlation from PBE."], "values": {"band_gap_by_PBE0_in_eV": 2.74}, "structure": {"origin_choice": 2, "cell": {"a": 3.977, "c": 6.772}, "sites": [["Th", "2c", 0.25, 0.25, 0.1995], ["O", "2a", 0.75, 0.25, 0], ["S", "2c", 0.25, 0.25, 0.6393]], "relaxed_in": "r²SCAN", "starting_structure": "a measured one from the Crystallography Open Database"}, "notes_on_the_results": {"notes": ["Band gap (PBE0): 2.74 eV, direct, at Γ. r²SCAN's own gap is 1.53 eV, and direct."]}, "run_times": {"this_calculation": ["PBE0 single point (6 atoms, 108 k-points): 7 s on 16 vCPUs (AMD EPYC)."]}}